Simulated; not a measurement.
{"material": "Zn₀.₁₈₇₅Mg₀.₈₁₂₅S₀.₀₆₂₅Se₀.₉₃₇₅/InP on InP(110)", "family": "junctions between semiconductors of different families", "design": {"substrate": "InP", "face": "110", "first": "Zn0.1875Mg0.8125S0.0625Se0.9375", "second": "InP"}, "junction": "Zn₀.₁₈₇₅Mg₀.₈₁₂₅S₀.₀₆₂₅Se₀.₉₃₇₅/InP on InP(110)", "substrate": "InP", "face": "110", "method": "VASP. Each layer is strained to the substrate's lattice and relaxed in r²SCAN+rVV10. Its band edges are HSE06's, plus the shift that spin–orbit coupling gives the valence edge in r²SCAN. A superlattice of the two, relaxed in r²SCAN, lines them up. An alloy's conduction edge is the centre of its lowest unfolded valley. Its valence edge comes from the centre of its cell's three top levels, split again by the standard three-band formula, with its parents' calculated splitting under this strain and the cell's own strength of spin–orbit coupling.", "check_against_measurements": {"summary": "Against 14 measured junctions between families, the barrier for holes missed by 0.38 eV on average and by up to 0.75. Ten have germanium or its tin alloy as one side, six of them from one laboratory, and all ten steps came out too large in size. Only two join a III–V to a II–VI, and both came out about 0.2 eV too small. The other two, with silicon and copper chloride, came out 0.6 eV too small, and silicon-rich layers were left out of these rules after that was seen. Ten were measured on (001), where the offset depends on the interface's make-up, and all were calculated on (110). Barriers for electrons missed by 0.34 on average, their changes were no better than predicting none, and the gaps weren't scored.", "properties": {"barrier for holes": {"bar": "missed, with values 0.38 eV off on average against a bar of 0.34, though its error in a change is 0.17 where predicting no change has 0.49", "least_change_taken_as_resolved": "0.65 eV"}}, "failed": {"barrier for electrons": "an error in a change of 0.34 eV, against a bar of 0.17 and 0.33 for predicting no change"}}, "limits": "The atoms are at rest and the interfaces abrupt. Each layer is taken as coherent and uniform, whether or not it could be grown so. This method's gaps are mostly too small, by up to about 0.3 eV in cubic III–V compounds, 0.5 in cubic II–VI ones and 0.9 in ZnO, so it can close a narrow gap that is really open. Real interfaces between families mix and dope each other, which is left out. Against the centre of the top levels in cells of 256 atoms, in r²SCAN without spin–orbit coupling, an alloy's valence edge was mostly within 0.04 eV, but up to 0.12 too low in alloys of very unlike anions, whose highest, partly localised level lay up to 0.18 above it. The small cell also mixes the valleys, so the conduction edge can lie 0.3 eV above the cell's lowest level, and is then uncertain by about 0.1.", "definition": "A barrier is the step in energy that a carrier meets in passing from the first layer into the second, as the mean of the superlattice's two interfaces. For electrons it is the second layer's conduction edge less the first's, and for holes the first layer's valence edge less the second's.", "barriers_eV": {"HSE06": {"electrons": -0.627, "holes": -1.281}, "HSE06 with spin–orbit coupling": {"electrons": -0.627, "holes": -1.203}}, "alignment_as_calculated": "of type I, with both carriers in the second layer, though its smaller barrier is near enough to zero for the method's error to change the type", "first_layer": {"material": "Zn0.1875Mg0.8125S0.0625Se0.9375", "cell": "one special quasirandom structure of 32 atoms", "unstrained_a_by_Vegards_law_A": 5.862, "mean_strain_in_plane_percent": 0.39, "strain_along_growth_axis_percent": -0.32, "mean_tensile_stress_in_plane_GPa": 0.4, "mean_bond_lengths_A": {"Mg–S": 2.478, "Mg–Se": 2.565, "Zn–S": 2.392, "Zn–Se": 2.476}, "band_gap_eV": {"HSE06": 3.319, "HSE06 with spin–orbit coupling": 3.214}, "HSE06_valleys_above_conduction_edge_eV": {"Γ": [0.0], "X": [0.84, 0.86, 0.86], "Δ": [1.02, 1.03, 1.03], "L": [1.56, 1.56, 1.6, 1.59]}, "splitting_of_top_two_valence_bands_from_its_parents_under_this_strain_eV": 0.028, "small_cells_own_highest_level_above_the_valence_edge_eV": 0.008, "structure_before_relaxing": {"cell_A": [[8.323, 0.0, 0.0], [0.0, 11.77, 0.0], [0.0, 0.0, 8.271]], "symbols": ["Zn", "Se", "Mg", "Se", "Mg", "Se", "Mg", "Se", "Zn", "Se", "Mg", "Se", "Mg", "Se", "Mg", "Se", "Mg", "Se", "Mg", "Se", "Mg", "Se", "Mg", "Se", "Mg", "Se", "Mg", "Se", "Mg", "S", "Zn", "Se"], "positions_A": [[0.0, 0.0, 1.034], [0.0, 1.471, 3.102], [2.081, 2.942, 3.102], [2.081, 4.414, 1.034], [0.0, 0.0, 5.169], [0.0, 1.471, 7.237], [2.081, 2.942, 7.237], [2.081, 4.414, 5.169], [0.0, 5.885, 1.034], [0.0, 7.356, 3.102], [2.081, 8.828, 3.102], [2.081, 10.299, 1.034], [0.0, 5.885, 5.169], [0.0, 7.356, 7.237], [2.081, 8.828, 7.237], [2.081, 10.299, 5.169], [4.161, 0.0, 1.034], [4.161, 1.471, 3.102], [6.242, 2.942, 3.102], [6.242, 4.414, 1.034], [4.161, 0.0, 5.169], [4.161, 1.471, 7.237], [6.242, 2.942, 7.237], [6.242, 4.414, 5.169], [4.161, 5.885, 1.034], [4.161, 7.356, 3.102], [6.242, 8.828, 3.102], [6.242, 10.299, 1.034], [4.161, 5.885, 5.169], [4.161, 7.356, 7.237], [6.242, 8.828, 7.237], [6.242, 10.299, 5.169]]}, "structure_after_relaxing": {"cell_A": [[8.323, 0.0, 0.0], [0.0, 11.77, 0.0], [0.0, 0.0, 8.264]], "symbols": ["Zn", "Se", "Mg", "Se", "Mg", "Se", "Mg", "Se", "Zn", "Se", "Mg", "Se", "Mg", "Se", "Mg", "Se", "Mg", "Se", "Mg", "Se", "Mg", "Se", "Mg", "Se", "Mg", "Se", "Mg", "Se", "Mg", "S", "Zn", "Se"], "positions_A": [[-0.026, -0.043, 1.004], [-0.01, 1.402, 3.03], [2.07, 2.953, 3.055], [2.032, 4.512, 1.001], [-0.004, -0.044, 5.17], [-0.004, 1.419, 7.28], [2.064, 2.939, 7.236], [2.094, 4.438, 5.165], [-0.026, 5.894, 1.004], [0.015, 7.302, 3.031], [2.072, 8.824, 3.095], [2.021, 10.338, 1.038], [-0.007, 5.897, 5.17], [-0.056, 7.37, 7.285], [2.136, 8.772, 7.285], [2.083, 10.255, 5.199], [4.163, -0.026, 1.029], [4.163, 1.471, 3.094], [6.249, 2.951, 3.072], [6.275, 4.486, 1.015], [4.165, -0.032, 5.169], [4.16, 1.479, 7.235], [6.254, 2.939, 7.235], [6.226, 4.43, 5.165], [4.168, 5.97, 0.973], [4.172, 7.38, 3.104], [6.285, 8.817, 3.094], [6.286, 10.278, 0.974], [4.167, 5.974, 5.253], [4.231, 7.439, 7.253], [6.213, 8.779, 7.262], [6.241, 10.215, 5.243]]}}, "second_layer": {"material": "InP", "cell": "four atoms", "unstrained_a_by_Vegards_law_A": 5.885, "mean_strain_in_plane_percent": 0.0, "strain_along_growth_axis_percent": -0.0, "mean_tensile_stress_in_plane_GPa": -0.0, "mean_bond_lengths_A": {"In–P": 2.548}, "band_gap_eV": {"HSE06": 1.411, "HSE06 with spin–orbit coupling": 1.384}, "HSE06_valleys_above_conduction_edge_eV": {"Γ": [0.0], "L": [0.81, 0.81, 0.81, 0.81], "X": [0.97, 0.97, 0.97], "Δ": [1.04, 1.04, 1.04]}, "r2SCAN_splitting_of_top_two_valence_bands_eV": 0.0, "structure_before_relaxing": {"cell_A": [[4.161, 0.0, 0.0], [0.0, 5.885, 0.0], [0.0, 0.0, 4.161]], "symbols": ["In", "P", "In", "P"], "positions_A": [[0.0, 0.0, 1.04], [0.0, 1.471, 3.121], [2.081, 2.942, 3.121], [2.081, 4.414, 1.04]]}, "structure_after_relaxing": {"cell_A": [[4.161, 0.0, 0.0], [0.0, 5.885, 0.0], [0.0, 0.0, 4.161]], "symbols": ["In", "P", "In", "P"], "positions_A": [[0.0, 0.0, 1.04], [0.0, 1.471, 3.121], [2.081, 2.942, 3.121], [2.081, 4.414, 1.04]]}}, "superlattice_before_relaxing": {"cell_A": [[8.323, 0.0, 0.0], [0.0, 11.77, 0.0], [0.0, 0.0, 33.172]], "symbols": ["Zn", "Se", "Mg", "Se", "Mg", "Se", "Mg", "Se", "Zn", "Se", "Mg", "Se", "Mg", "Se", "Mg", "Se", "Mg", "Se", "Mg", "Se", "Mg", "Se", "Mg", "Se", "Mg", "Se", "Mg", "Se", "Mg", "S", "Zn", "Se", "Zn", "Se", "Mg", "Se", "Mg", "Se", "Mg", "Se", "Zn", "Se", "Mg", "Se", "Mg", "Se", "Mg", "Se", "Mg", "Se", "Mg", "Se", "Mg", "Se", "Mg", "Se", "Mg", "Se", "Mg", "Se", "Mg", "S", "Zn", "Se", "In", "P", "In", "P", "In", "P", "In", "P", "In", "P", "In", "P", "In", "P", "In", "P", "In", "P", "In", "P", "In", "P", "In", "P", "In", "P", "In", "P", "In", "P", "In", "P", "In", "P", "In", "P", "In", "P", "In", "P", "In", "P", "In", "P", "In", "P", "In", "P", "In", "P", "In", "P", "In", "P", "In", "P", "In", "P", "In", "P", "In", "P", "In", "P"], "positions_A": [[8.297, 11.727, 1.004], [8.312, 1.402, 3.03], [2.07, 2.953, 3.055], [2.032, 4.512, 1.001], [8.319, 11.726, 5.17], [8.319, 1.419, 7.28], [2.064, 2.939, 7.236], [2.094, 4.438, 5.165], [8.297, 5.894, 1.004], [0.015, 7.302, 3.031], [2.072, 8.824, 3.095], [2.021, 10.338, 1.038], [8.315, 5.897, 5.17], [8.266, 7.37, 7.285], [2.136, 8.772, 7.285], [2.083, 10.255, 5.199], [4.163, 11.744, 1.029], [4.163, 1.471, 3.094], [6.249, 2.951, 3.072], [6.275, 4.486, 1.015], [4.165, 11.738, 5.169], [4.16, 1.479, 7.235], [6.254, 2.939, 7.235], [6.226, 4.43, 5.165], [4.168, 5.97, 0.973], [4.172, 7.38, 3.104], [6.285, 8.817, 3.094], [6.286, 10.278, 0.974], [4.167, 5.974, 5.253], [4.231, 7.439, 7.253], [6.213, 8.779, 7.262], [6.241, 10.215, 5.243], [8.297, 11.727, 9.268], [8.312, 1.402, 11.294], [2.07, 2.953, 11.318], [2.032, 4.512, 9.264], [8.319, 11.726, 13.434], [8.319, 1.419, 15.543], [2.064, 2.939, 15.5], [2.094, 4.438, 13.428], [8.297, 5.894, 9.268], [0.015, 7.302, 11.295], [2.072, 8.824, 11.358], [2.021, 10.338, 9.302], [8.315, 5.897, 13.434], [8.266, 7.37, 15.549], [2.136, 8.772, 15.548], [2.083, 10.255, 13.462], [4.163, 11.744, 9.292], [4.163, 1.471, 11.358], [6.249, 2.951, 11.335], [6.275, 4.486, 9.279], [4.165, 11.738, 13.433], [4.16, 1.479, 15.498], [6.254, 2.939, 15.499], [6.226, 4.43, 13.428], [4.168, 5.97, 9.237], [4.172, 7.38, 11.367], [6.285, 8.817, 11.358], [6.286, 10.278, 9.237], [4.167, 5.974, 13.516], [4.231, 7.439, 15.517], [6.213, 8.779, 15.525], [6.241, 10.215, 13.506], [0.0, 0.0, 17.567], [0.0, 1.471, 19.648], [2.081, 2.942, 19.648], [2.081, 4.414, 17.567], [0.0, 0.0, 21.729], [0.0, 1.471, 23.809], [2.081, 2.942, 23.809], [2.081, 4.414, 21.729], [0.0, 0.0, 25.89], [0.0, 1.471, 27.971], [2.081, 2.942, 27.971], [2.081, 4.414, 25.89], [0.0, 0.0, 30.051], [0.0, 1.471, 32.132], [2.081, 2.942, 32.132], [2.081, 4.414, 30.051], [0.0, 5.885, 17.567], [0.0, 7.356, 19.648], [2.081, 8.828, 19.648], [2.081, 10.299, 17.567], [0.0, 5.885, 21.729], [0.0, 7.356, 23.809], [2.081, 8.828, 23.809], [2.081, 10.299, 21.729], [0.0, 5.885, 25.89], [0.0, 7.356, 27.971], [2.081, 8.828, 27.971], [2.081, 10.299, 25.89], [0.0, 5.885, 30.051], [0.0, 7.356, 32.132], [2.081, 8.828, 32.132], [2.081, 10.299, 30.051], [4.161, 0.0, 17.567], [4.161, 1.471, 19.648], [6.242, 2.942, 19.648], [6.242, 4.414, 17.567], [4.161, 0.0, 21.729], [4.161, 1.471, 23.809], [6.242, 2.942, 23.809], [6.242, 4.414, 21.729], [4.161, 0.0, 25.89], [4.161, 1.471, 27.971], [6.242, 2.942, 27.971], [6.242, 4.414, 25.89], [4.161, 0.0, 30.051], [4.161, 1.471, 32.132], [6.242, 2.942, 32.132], [6.242, 4.414, 30.051], [4.161, 5.885, 17.567], [4.161, 7.356, 19.648], [6.242, 8.828, 19.648], [6.242, 10.299, 17.567], [4.161, 5.885, 21.729], [4.161, 7.356, 23.809], [6.242, 8.828, 23.809], [6.242, 10.299, 21.729], [4.161, 5.885, 25.89], [4.161, 7.356, 27.971], [6.242, 8.828, 27.971], [6.242, 10.299, 25.89], [4.161, 5.885, 30.051], [4.161, 7.356, 32.132], [6.242, 8.828, 32.132], [6.242, 10.299, 30.051]]}, "superlattice_after_relaxing": {"cell_A": [[8.323, 0.0, 0.0], [0.0, 11.77, 0.0], [0.0, 0.0, 33.172]], "symbols": ["Zn", "Se", "Mg", "Se", "Mg", "Se", "Mg", "Se", "Zn", "Se", "Mg", "Se", "Mg", "Se", "Mg", "Se", "Mg", "Se", "Mg", "Se", "Mg", "Se", "Mg", "Se", "Mg", "Se", "Mg", "Se", "Mg", "S", "Zn", "Se", "Zn", "Se", "Mg", "Se", "Mg", "Se", "Mg", "Se", "Zn", "Se", "Mg", "Se", "Mg", "Se", "Mg", "Se", "Mg", "Se", "Mg", "Se", "Mg", "Se", "Mg", "Se", "Mg", "Se", "Mg", "Se", "Mg", "S", "Zn", "Se", "In", "P", "In", "P", "In", "P", "In", "P", "In", "P", "In", "P", "In", "P", "In", "P", "In", "P", "In", "P", "In", "P", "In", "P", "In", "P", "In", "P", "In", "P", "In", "P", "In", "P", "In", "P", "In", "P", "In", "P", "In", "P", "In", "P", "In", "P", "In", "P", "In", "P", "In", "P", "In", "P", "In", "P", "In", "P", "In", "P", "In", "P", "In", "P"], "positions_A": [[8.31, 11.843, 0.944], [8.319, 1.371, 3.077], [2.052, 2.911, 3.114], [2.004, 4.456, 1.052], [8.313, 11.671, 5.19], [8.324, 1.396, 7.271], [2.058, 2.924, 7.25], [2.098, 4.43, 5.187], [8.312, 5.947, 0.932], [-0.001, 7.271, 3.033], [2.053, 8.784, 3.064], [2.005, 10.358, 1.034], [8.309, 5.865, 5.172], [8.266, 7.345, 7.275], [2.131, 8.744, 7.252], [2.088, 10.221, 5.169], [4.157, 11.784, 1.02], [4.161, 1.455, 3.127], [6.267, 2.904, 3.094], [6.307, 4.457, 1.043], [4.17, 11.706, 5.19], [4.159, 1.467, 7.237], [6.264, 2.913, 7.244], [6.23, 4.398, 5.171], [4.155, 5.886, 1.03], [4.16, 7.346, 3.126], [6.268, 8.782, 3.102], [6.305, 10.351, 1.058], [4.184, 5.943, 5.267], [4.225, 7.408, 7.259], [6.208, 8.745, 7.275], [6.234, 10.176, 5.251], [8.304, 11.706, 9.254], [8.316, 1.371, 11.285], [2.057, 2.931, 11.323], [2.037, 4.489, 9.272], [8.307, 11.666, 13.4], [8.326, 1.441, 15.451], [2.082, 2.952, 15.503], [2.098, 4.424, 13.415], [8.303, 5.877, 9.257], [-0.002, 7.278, 11.287], [2.057, 8.789, 11.322], [2.028, 10.31, 9.272], [8.308, 5.86, 13.417], [8.253, 7.404, 15.481], [2.156, 8.754, 15.525], [2.084, 10.22, 13.426], [4.164, 11.73, 9.285], [4.159, 1.452, 11.359], [6.259, 2.916, 11.324], [6.283, 4.459, 9.277], [4.17, 11.688, 13.414], [4.161, 1.442, 15.478], [6.244, 2.942, 15.514], [6.231, 4.389, 13.413], [4.179, 5.938, 9.233], [4.159, 7.348, 11.36], [6.262, 8.783, 11.338], [6.283, 10.261, 9.236], [4.186, 5.927, 13.496], [4.234, 7.381, 15.506], [6.168, 8.819, 15.594], [6.23, 10.172, 13.489], [-0.004, -0.104, 17.64], [-0.001, 1.503, 19.619], [2.084, 2.994, 19.596], [2.091, 4.447, 17.505], [0.004, 0.05, 21.724], [0.002, 1.508, 23.816], [2.083, 2.979, 23.807], [2.081, 4.432, 21.713], [0.002, 0.037, 25.901], [0.001, 1.506, 27.989], [2.085, 2.979, 27.969], [2.083, 4.452, 25.889], [-0.001, 0.041, 30.084], [-0.003, 1.438, 32.215], [2.068, 2.895, 32.051], [2.079, 4.456, 30.051], [-0.005, 5.853, 17.667], [0.005, 7.404, 19.673], [2.081, 8.881, 19.651], [2.089, 10.258, 17.524], [0.004, 5.913, 21.741], [0.003, 7.39, 23.818], [2.083, 8.864, 23.811], [2.082, 10.343, 21.737], [0.002, 5.925, 25.905], [0.001, 7.393, 27.991], [2.085, 8.864, 27.97], [2.083, 10.335, 25.892], [-0.0, 5.928, 30.081], [-0.002, 7.322, 32.212], [2.068, 8.779, 32.046], [2.079, 10.341, 30.049], [4.162, -0.084, 17.674], [4.167, 1.511, 19.646], [6.244, 2.994, 19.621], [6.241, 4.425, 17.524], [4.164, 0.045, 21.736], [4.165, 1.51, 23.818], [6.246, 2.98, 23.813], [6.246, 4.439, 21.726], [4.164, 0.035, 25.896], [4.163, 1.501, 27.979], [6.241, 2.979, 27.969], [6.244, 4.453, 25.893], [4.161, 0.053, 30.084], [4.16, 1.486, 32.18], [6.251, 2.895, 32.044], [6.242, 4.458, 30.048], [4.178, 5.877, 17.636], [4.161, 7.406, 19.658], [6.245, 8.867, 19.629], [6.229, 10.228, 17.475], [4.162, 5.909, 21.726], [4.164, 7.39, 23.804], [6.246, 8.865, 23.796], [6.246, 10.342, 21.714], [4.164, 5.925, 25.892], [4.162, 7.386, 27.98], [6.241, 8.864, 27.969], [6.244, 10.332, 25.885], [4.161, 5.94, 30.087], [4.159, 7.367, 32.191], [6.25, 8.78, 32.054], [6.242, 10.34, 30.052]]}, "run_times": ["r²SCAN+rVV10 relaxation of a strained layer in VASP, 2 runs (4 to 32 atoms): 53 to 3,038 s each on 16 vCPUs (Intel Xeon).", "r²SCAN and HSE06 levels of a strained layer in VASP, 2 runs (4 to 32 atoms): 90 to 1,964 s each on 16 vCPUs (AMD EPYC, Intel Xeon).", "r²SCAN levels of a strained layer, without and with spin–orbit coupling, in VASP, 2 runs (4 to 32 atoms): 52 to 527 s each on 16 vCPUs (Intel Xeon).", "r²SCAN relaxation of the superlattice in VASP (128 atoms): 2,623 s on 60 vCPUs (Intel Xeon)."]}